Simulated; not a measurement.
{"material": "amorphous SiO₂/largely crystalline HfO₂ with an oxide layer of 50% Ba and 50% La, at 3.6×10¹⁴ cations/cm²", "family": "thinner and thicker dipole layers between amorphous silica and largely crystalline hafnia", "design": {"dopant": "La", "codopant": "Ba", "share": 50, "cations": 4}, "added_cations_1e14_per_cm2": {"Ba": 1.81, "La": 1.81}, "method": "Learned potentials made this structure. NEP89 quenched the two films, and PET-MAD relaxed them, and then, with every mass set to 25 u, melted the middle of the stack at 5000 K, held it at 3200 K for 4.5 ps, cooled it to 1400 K in 9 ps and then to 100 K, and relaxed it. r²SCAN at 500 eV (PAW, Γ point, dipole correction) then relaxed it for up to 12 steps, towards 0.12 eV/Å. Atoms tagged 0 stayed where the potentials put them, and those tagged 2 moved as one body. The undoped stacks' and crystalline oxides' values were calculated beforehand in the DFT code, with the same PAW files. A threshold shift is the vacuum step of a blank, which is the same stack with a layer of HfO₂, less this stack's. The blank's layer has as many cations as this one. What HSE06 adds to the blank is taken from a blank with eight. No cell was tested for whether bonds still join the silica to the hafnia.", "check_against_measurements": "At this dose the method failed its check. With La, Al and Y, mean shifts from the blank were 0.165 V off, where predicting no shift gives 0.166, though the three came out in the measured order. From the stack with no layer, which wasn't the check's zero, they were 0.05 V off. The measured values were interpolated or scaled from other doses, and the other elements and quantities are unchecked at this one. No measured shift was compared for Ba. Measured with La alone, in other stacks: −55 mV for each 10¹⁴/cm² (Suarez-Segovia et al., IEEE Electron Device Letters), and −0.35 V from a cap of unknown dose (Sato et al., VLSI Symposium 2008).", "limits": "There is no silicon channel, gate metal or fixed charge, and the layer was put at the interface by hand. The potentials have no explicit long-range electrostatics. PET-MAD's energies favour large dipoles more than r²SCAN's do, so it probably exaggerates differences between layers. The slab's free faces can set its gap. The melt's height is fixed by an assumed volume for each oxide, which the added thickness mostly repeats.", "note": "This is one small glass. Its step scatters from glass to glass by 0.6 to 1.2 V, depending on the layer, so only the mean of many is a prediction. A state's shares are as the DFT code divides it among the atoms, and another division would give other shares.", "zero_of_the_shifts": "The blank only adds HfO₂ to HfO₂, which should shift nothing, yet its vacuum step lies 0.21 ± 0.05 V from that of the stack with no layer, for an unknown cause. So the zero of these shifts is unsure by about that much, and those from the blank were mostly more negative than the measured ones.", "threshold_shift_of_all_cells_V": {"mean": -0.642, "standard_error": 0.069, "cells": 128, "mean_from_the_stack_with_no_layer": -0.429}, "r2SCAN": {"vacuum_step_hafnia_less_silica_eV": -1.024, "slab_gap_eV": 3.694, "highest_filled_state_shares": {"Si": 0.0, "O": 0.95, "Hf": 0.05, "Ba": 0.0, "La": 0.0}, "lowest_empty_state_shares": {"Si": 0.0, "O": 0.44, "Hf": 0.56, "Ba": 0.0, "La": 0.0}, "threshold_shift_V": -0.236, "largest_force_left_eV_per_angstrom": 0.108, "dopants": {"Ba": {"effective_coordination_number": 6.84, "oxygen_bond_angstrom": 2.828, "share_of_its_oxygens_on_Si": 0.23, "share_of_its_oxygens_on_Hf": 0.85}, "La": {"effective_coordination_number": 4.33, "oxygen_bond_angstrom": 2.326, "share_of_its_oxygens_on_Si": 0.44, "share_of_its_oxygens_on_Hf": 0.67}}, "Si_O_Si_bridges": 44, "oxygens_on_one_Si": 8, "O_O_bonds": 0}, "structure_from_the_learned_potentials": {"cell_angstrom": [10.5, 10.5, 28.0], "elements": "Si O Si O O O O O O Si O O O O Si Si O Si O Si O O O O Si O Si Si O O Si O O Si Si Si O O O Si O Si O O O Si Si Si Si O O O O O O O O O O O Si Si O O Si O O Si O O O O O O O Hf Hf O O Hf O O O Hf O O Hf O Hf O O Hf O Hf O O Hf Hf O O Hf O O Hf O O O O Hf Hf Hf O O O O O Hf O Hf O O O O O O O O Hf Hf O O O Hf Hf Hf O O O O O O Hf Hf O Ba O O O O La O La Ba", "tags": "000101000011010100011110011110011111011001010010000110010001110111100011112121111121212121212111112212112121222211122122222112111221221212221222111111111", "positions_angstrom": [[9.522, 5.212, 6.368], [1.116, 10.161, 7.578], [8.882, 2.516, 6.361], [2.43, 9.932, 12.027], [2.77, 6.05, 5.535], [8.277, 3.137, 12.264], [8.828, 3.955, 5.584], [6.67, 3.954, 8.934], [2.35, 8.626, 5.653], [1.227, 9.735, 5.988], [9.344, 5.534, 12.274], [4.14, 6.523, 12.857], [7.623, 1.512, 6.094], [4.484, 8.274, 10.071], [9.323, 7.994, 6.307], [3.391, 4.431, 9.098], [2.025, 3.406, 5.273], [4.542, 7.228, 8.818], [2.175, 1.933, 7.324], [3.108, 0.47, 11.022], [8.375, 0.992, 10.723], [0.818, 1.872, 9.512], [2.61, 1.976, 11.435], [5.944, 7.46, 8.0], [6.15, 8.318, 6.62], [4.715, 0.209, 11.075], [8.4, 6.746, 11.693], [9.965, 7.856, 9.433], [2.77, 0.237, 9.443], [8.635, 5.38, 7.735], [1.447, 2.0, 5.866], [6.891, 9.44, 10.174], [6.209, 2.317, 10.909], [5.678, 7.064, 12.797], [9.41, 4.055, 11.612], [1.456, 2.848, 10.672], [1.71, 0.561, 5.145], [4.271, 3.114, 9.372], [5.633, 8.628, 12.362], [3.375, 7.465, 6.104], [9.518, 6.581, 5.525], [7.464, 1.808, 11.817], [7.717, 8.217, 6.2], [4.209, 5.788, 9.503], [3.365, 7.484, 7.729], [2.111, 4.739, 6.249], [9.704, 8.504, 13.8], [8.258, 4.146, 8.71], [6.875, 0.624, 7.26], [3.033, 4.495, 7.544], [9.944, 7.774, 7.814], [7.107, 1.043, 13.184], [0.353, 3.337, 11.741], [5.924, 9.937, 6.712], [8.842, 2.826, 7.959], [9.616, 9.394, 9.879], [4.935, 7.755, 5.648], [0.576, 4.932, 6.747], [10.242, 9.147, 5.619], [0.869, 7.414, 10.032], [8.253, 10.223, 9.725], [5.806, 2.667, 9.39], [5.98, 1.523, 8.252], [8.732, 7.009, 10.135], [5.479, 9.304, 10.912], [9.091, 4.261, 10.057], [6.812, 6.35, 11.86], [1.67, 0.915, 8.476], [10.326, 1.927, 5.989], [8.086, 10.448, 8.105], [2.093, 4.225, 10.053], [8.686, 8.055, 12.589], [8.926, 2.993, 18.052], [9.516, 10.104, 14.088], [1.447, 4.604, 22.85], [1.064, 8.617, 19.162], [8.453, 6.05, 21.32], [7.047, 7.886, 17.708], [9.269, 7.691, 15.128], [9.919, 3.106, 16.047], [6.235, 3.924, 18.037], [1.128, 2.967, 15.052], [6.696, 2.214, 20.844], [10.126, 1.017, 18.367], [1.441, 2.161, 22.787], [8.536, 5.679, 19.188], [3.196, 3.457, 22.426], [1.257, 6.134, 19.147], [6.697, 3.464, 22.43], [3.191, 4.075, 18.065], [4.95, 9.855, 22.847], [2.981, 2.143, 18.629], [10.194, 7.456, 20.829], [3.195, 6.223, 18.153], [8.329, 0.794, 19.217], [8.363, 2.815, 14.93], [7.994, 0.655, 14.985], [2.662, 3.748, 16.035], [6.7, 10.184, 21.033], [8.453, 9.862, 22.844], [6.825, 2.117, 18.56], [3.2, 4.928, 21.035], [2.448, 5.821, 16.227], [7.452, 7.582, 15.794], [10.197, 10.183, 21.023], [3.187, 1.795, 16.696], [3.195, 2.207, 20.839], [6.738, 1.492, 16.654], [4.951, 0.798, 21.324], [10.2, 8.71, 22.413], [1.448, 0.795, 21.312], [10.189, 2.21, 20.833], [9.81, 1.064, 16.39], [4.173, 4.285, 14.933], [7.428, 5.621, 16.434], [8.449, 2.168, 22.796], [4.951, 6.046, 21.323], [4.843, 6.63, 16.83], [3.202, 8.709, 22.417], [6.711, 7.462, 20.838], [3.204, 7.455, 20.834], [3.202, 10.18, 21.026], [4.944, 4.607, 22.855], [0.738, 8.205, 13.426], [4.89, 6.11, 19.26], [1.45, 7.414, 22.782], [4.915, 1.266, 19.042], [10.182, 4.565, 18.692], [6.702, 6.007, 18.324], [8.46, 7.418, 22.795], [6.7, 4.934, 21.041], [6.068, 6.87, 14.375], [8.448, 0.802, 21.318], [1.45, 6.041, 21.316], [3.915, 6.673, 15.071], [4.943, 2.164, 22.8], [0.923, 2.756, 18.267], [4.956, 7.414, 22.793], [8.45, 4.612, 22.851], [10.199, 4.928, 21.03], [2.624, 8.21, 18.094], [6.706, 8.712, 22.423], [10.196, 3.458, 22.422], [1.451, 9.855, 22.837], [1.724, 10.487, 14.599], [6.969, 9.524, 15.429], [10.358, 4.901, 16.828], [10.301, 9.419, 18.064], [3.459, 8.526, 15.082], [2.194, 7.664, 11.772], [1.562, 0.437, 19.196], [6.344, 3.792, 15.643], [4.939, 9.589, 17.206]]}, "structure_after_r2SCAN": {"cell_angstrom": [10.5, 10.5, 28.0], "elements": "Si O Si O O O O O O Si O O O O Si Si O Si O Si O O O O Si O Si Si O O Si O O Si Si Si O O O Si O Si O O O Si Si Si Si O O O O O O O O O O O Si Si O O Si O O Si O O O O O O O Hf Hf O O Hf O O O Hf O O Hf O Hf O O Hf O Hf O O Hf Hf O O Hf O O Hf O O O O Hf Hf Hf O O O O O Hf O Hf O O O O O O O O Hf Hf O O O Hf Hf Hf O O O O O O Hf Hf O Ba O O O O La O La Ba", "tags": "000101000011010100011110011110011111011001010010000110010001110111100011112121111121212121212111112212112121222211122122222112111221221212221222111111111", "positions_angstrom": [[9.522, 5.212, 6.368], [1.116, 10.161, 7.578], [8.882, 2.516, 6.361], [2.411, 9.857, 11.966], [2.77, 6.05, 5.535], [8.273, 3.062, 12.253], [8.828, 3.955, 5.584], [6.67, 3.954, 8.934], [2.35, 8.626, 5.653], [1.227, 9.735, 5.988], [9.316, 5.456, 12.264], [4.175, 6.346, 12.777], [7.623, 1.512, 6.094], [4.48, 8.27, 10.064], [9.323, 7.994, 6.307], [3.393, 4.416, 9.098], [2.025, 3.406, 5.273], [4.542, 7.228, 8.818], [2.175, 1.933, 7.324], [3.108, 0.425, 11.012], [8.406, 0.959, 10.688], [0.811, 1.846, 9.518], [2.614, 1.931, 11.439], [5.944, 7.46, 8.0], [6.15, 8.318, 6.62], [4.717, 0.163, 11.119], [8.39, 6.658, 11.643], [9.97, 7.806, 9.43], [2.809, 0.256, 9.416], [8.635, 5.38, 7.735], [1.447, 2.0, 5.866], [6.888, 9.414, 10.183], [6.221, 2.259, 10.9], [5.691, 6.931, 12.742], [9.405, 3.982, 11.605], [1.467, 2.808, 10.679], [1.71, 0.561, 5.145], [4.284, 3.114, 9.378], [5.627, 8.514, 12.356], [3.375, 7.465, 6.104], [9.518, 6.581, 5.525], [7.479, 1.725, 11.796], [7.717, 8.217, 6.2], [4.196, 5.789, 9.502], [3.365, 7.484, 7.729], [2.111, 4.739, 6.249], [9.77, 8.295, 13.74], [8.258, 4.146, 8.71], [6.875, 0.624, 7.26], [3.033, 4.495, 7.544], [9.944, 7.774, 7.814], [7.137, 0.906, 13.136], [0.361, 3.297, 11.75], [5.924, 9.937, 6.712], [8.842, 2.826, 7.959], [9.611, 9.336, 9.886], [4.935, 7.755, 5.648], [0.576, 4.932, 6.747], [10.242, 9.147, 5.619], [0.868, 7.323, 10.001], [8.26, 10.177, 9.717], [5.816, 2.66, 9.394], [5.98, 1.523, 8.252], [8.736, 6.941, 10.096], [5.486, 9.263, 10.938], [9.1, 4.208, 10.052], [6.804, 6.25, 11.763], [1.67, 0.915, 8.476], [10.326, 1.927, 5.989], [8.086, 10.448, 8.105], [2.096, 4.185, 10.05], [8.681, 7.944, 12.562], [9.039, 2.651, 17.991], [9.62, 9.895, 14.028], [1.555, 4.214, 22.739], [1.105, 8.227, 19.051], [8.56, 5.659, 21.209], [7.15, 7.586, 17.611], [9.378, 7.452, 15.061], [10.042, 2.803, 15.98], [6.383, 3.599, 17.938], [1.243, 2.647, 14.969], [6.803, 1.823, 20.733], [10.225, 0.694, 18.281], [1.548, 1.771, 22.676], [8.637, 5.344, 19.082], [3.304, 3.066, 22.315], [1.359, 5.757, 19.047], [6.805, 3.073, 22.319], [3.308, 3.729, 17.968], [5.058, 9.465, 22.735], [3.089, 1.797, 18.521], [10.302, 7.066, 20.718], [3.3, 5.886, 18.063], [8.424, 0.439, 19.109], [8.497, 2.543, 14.85], [8.082, 0.398, 14.913], [2.781, 3.429, 15.939], [6.808, 9.793, 20.922], [8.561, 9.471, 22.733], [6.928, 1.786, 18.464], [3.308, 4.537, 20.923], [2.525, 5.488, 16.144], [7.549, 7.317, 15.701], [10.305, 9.792, 20.912], [3.298, 1.455, 16.587], [3.303, 1.816, 20.728], [6.836, 1.204, 16.547], [5.058, 0.408, 21.213], [10.308, 8.32, 22.301], [1.556, 0.405, 21.201], [10.297, 1.82, 20.722], [9.887, 0.759, 16.307], [4.276, 3.984, 14.834], [7.477, 5.348, 16.299], [8.556, 1.778, 22.685], [5.058, 5.656, 21.212], [4.891, 6.386, 16.748], [3.31, 8.318, 22.306], [6.818, 7.071, 20.727], [3.312, 7.065, 20.723], [3.31, 9.789, 20.915], [5.052, 4.217, 22.743], [0.788, 7.979, 13.339], [5.002, 5.738, 19.151], [1.558, 7.023, 22.671], [5.02, 0.908, 18.93], [10.285, 4.24, 18.6], [6.813, 5.7, 18.218], [8.568, 7.027, 22.684], [6.807, 4.544, 20.93], [6.102, 6.697, 14.302], [8.556, 0.412, 21.207], [1.557, 5.651, 21.205], [3.958, 6.404, 14.993], [5.051, 1.774, 22.689], [1.024, 2.426, 18.136], [5.063, 7.024, 22.682], [8.557, 4.222, 22.74], [10.307, 4.538, 20.919], [2.694, 7.868, 18.029], [6.813, 8.321, 22.311], [10.304, 3.067, 22.311], [1.559, 9.465, 22.726], [1.776, 10.27, 14.604], [7.071, 9.255, 15.32], [10.43, 4.602, 16.742], [10.402, 9.101, 17.946], [3.498, 8.248, 15.019], [2.256, 7.562, 11.705], [1.662, 0.115, 19.088], [6.452, 3.477, 15.532], [4.998, 9.273, 17.085]]}, "run_times": ["melt and quench of 2 cells with the learned potential PET-MAD, 64 runs (153 atoms): 1,863 to 4,908 s each on 4 vCPUs (AMD EPYC, Intel Xeon).", "r²SCAN relaxation, 128 runs (153 atoms): 119 to 816 s each on 16 vCPUs (AMD EPYC, Intel Xeon).", "HSE06 single point, 4 runs (153 atoms): 329 to 444 s each on 16 vCPUs (AMD EPYC)."]}